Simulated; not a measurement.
{"formula": "MgGeIrO6", "space_group": "P-31c", "property": "dielectric response", "method": {"name": "r²SCAN finite displacements for the vibrations and the Born charges, by forces and Berry phases, and HSE06 perturbation theory for the electronic permittivity, at 0 K, in its magnetic order and averaged over that order's domains", "program": "dft", "known_error": "In our tests of this method on magnetic insulators in which HSE06 gave a value, most of them with a U, the electronic permittivity was typically 5% from the measured one (12 crystals, whose mean errors reached 10%), and the static one typically 7% (15, many measured at room temperature, whose mean errors reached 21%), but no tested crystal had a moment on a 4d or 5d metal."}, "notes": ["Perturbation theory here doesn't take r²SCAN with spin, so the electronic permittivity is HSE06's, on the same structure.", "The indices and the reflectance, at normal incidence, hold well below the gap and above the vibrations, and the polarisability is by Clausius and Mossotti's relation. A single permittivity is a mean over directions, and the single index and the reflectance follow from the mean electronic permittivity. The principal indices are listed lowest first, and the birefringence is their spread.", "Tensors have x along a and y in the plane of a and b, and a Born tensor is that of the atom at its site's listed position, with a row for each direction of the field.", "The listed frequencies are harmonic, at Γ and transverse, with each degenerate set given once. Stability away from Γ wasn't calculated.", "The values leave out spin–orbit coupling.", "The remaining notes are on the crystal's structure and ground state.", "The magnetic orders were compared without spin–orbit coupling, which is strong on Ir, and can change which is lowest.", "r²SCAN can choose the wrong magnetic order, or give one to a crystal that really has none."], "caution": "Some of these results are doubtful; see the notes after them.", "values": {"static_permittivity": 18.2, "electronic_permittivity": 7.06, "ionic_permittivity": 11.2, "refractive_index": 2.66, "principal_refractive_indices": [2.224, 2.849, 2.849], "birefringence": 0.626, "reflectance_below_the_gap": 0.205, "electronic_polarisability_Å3_per_formula_unit": 15.3, "static_permittivity_tensor": [[21.4, 0, 0], [0, 21.4, 0], [0, 0, 11.8]], "electronic_permittivity_tensor": [[8.12, 0, 0], [0, 8.12, 0], [0, 0, 4.94]], "born_charges_e": [{"site": "Mg", "mean": 2.61, "tensor": [[2.2, -0.89, 0], [0.89, 2.2, 0], [0, 0, 3.42]]}, {"site": "Ge", "mean": 4.41, "tensor": [[6.31, 0, 0], [0, 6.31, 0], [0, 0, 0.61]]}, {"site": "Ir", "mean": 5.79, "tensor": [[6.48, 0, 0], [0, 6.48, 0], [0, 0, 4.41]]}, {"site": "O", "mean": -2.13, "tensor": [[-3.21, -0.63, 0.67], [-1.02, -1.79, 0.23], [0.86, -0.1, -1.41]]}], "infrared_active_frequencies_cm-1": [138, 228, 254, 265, 269, 307, 311, 351, 487, 519, 525, 617, 636, 674], "permittivity_that_each_adds": [0.43, 1.34, 1.31, 0.05, 0.55, 0.1, 2.75, 1.28, 0.17, 2.63, 0.08, 0.0, 0.38, 0.11], "other_optical_frequencies_cm-1": [80, 112, 148, 288, 313, 317, 325, 364, 388, 411, 483, 521, 537, 604, 634, 639, 657, 710, 720, 724], "highest_polar_longitudinal_frequency_cm-1": 720}, "structure": {"cell": {"a": 4.978, "c": 8.902}, "sites": [["Mg", "2b", 0, 0, 0], ["Ge", "2c", "1/3", "2/3", 0.25], ["Ir", "2d", "2/3", "1/3", 0.25], ["O", "12i", 0.0056, 0.3561, 0.1352]], "relaxed_in": "r²SCAN", "starting_structure": "a calculated one from the Alexandria database"}, "ground_state": {"method": "r²SCAN", "program": "dft", "energy_above_hull_meV_per_atom": 70, "magnetic_order": "antiferromagnetic", "kind_of_order_is_decided_in_this_method": false}, "notes_on_the_results": {"notes": ["Of the 11.2 that the ions add to the mean permittivity, 2.75 comes from the vibration at 311 cm⁻¹ (kinetic energy 44% O and 40% Ge), 2.63 from that at 519 cm⁻¹ (90% O) and 1.34 from that at 228 cm⁻¹ (64% Mg and 34% O). The lowest vibration that adds 0.1 or more is at 138 cm⁻¹ (64% Ge and 32% Ir), and adds 0.43. The polar vibrations' mean frequency, weighted by what each adds and taken over inverse squares, is 295 cm⁻¹.", "The lowest optical vibration's kinetic energy is 55% Ir, 23% O and 22% Ge, and the highest one's 100% O.", "Where the gap without exact exchange is narrow or closed, as it is here, HSE06's electronic permittivity can be far off.", "Whether it has a gap depends on its magnetic state, since it is a metal in at least one other that was tried.", "The structure's symmetry forbids piezoelectricity.", "For comparison, the crystal was relaxed again and calculated wholly in PBEsol, with a U of 2.5 eV on Ir. Its volume there is 0.2% larger. Its gap on the k-mesh is then 0.26 eV. That gives a mean electronic permittivity of 16.12 and a static one of 26.6, with the lowest vibration at 78 cm⁻¹. That relaxation, and any run in PBEsol with phonons or Berry phases, count in this record's times, but not in its values.", "The remaining notes are on the crystal's structure and ground state.", "The magnetic order is undecided, since the states that were compared may fill their orbitals differently.", "Without a U, the gap in r²SCAN of a compound with moments on an open d shell can be several times too narrow."]}, "run_times": {"this_property": ["r²SCAN finite-difference Γ-point phonons with their ground state (36 atoms, 108 k-points, spin-polarised): 23 min on 16 vCPUs (Intel Xeon).", "r²SCAN single point with Berry-phase polarisation, 28 runs (36 atoms, 200 k-points, spin-polarised): 56 s to 5.0 min each on 16 vCPUs, summing to 97 min.", "HSE06 single point (36 atoms, 24 k-points, spin-polarised): 90 s on 16 vCPUs (Intel Xeon).", "HSE06 DFPT permittivity and Born charges with their ground state (36 atoms, 24 k-points, further k-points of its own for the field's response, spin-polarised): 28 min on 32 vCPUs (Intel Xeon).", "PBEsol+U single point, 6 runs (36 atoms, 24 k-points, spin-polarised): 22 to 52 s each on 4 vCPUs (Intel Xeon), summing to 4.0 min.", "PBEsol+U single point, 2 runs (36 atoms, spin-polarised): 16 s (128 k-points) and 40 s (108 k-points) on 16 vCPUs.", "PBEsol+U search for the lowest filling of the orbitals (36 atoms, 12 k-points, spin-polarised, light settings): 13 s on 4 vCPUs (Intel Xeon).", "PBEsol+U relaxation (36 atoms, 54 k-points, spin-polarised, 6 steps): 34 s on 16 vCPUs (Intel Xeon).", "PBEsol+U single point with band energies, 3 runs (36 atoms, 108 k-points, spin-polarised): from 33 s (bands at 10 k-points) to 1.8 min (bands at 130 k-points) on 16 vCPUs (Intel Xeon), summing to 3.0 min.", "PBEsol+U DFPT Γ-point phonons, permittivity and Born charges with their ground state (36 atoms, 108 k-points, further k-points of its own for the field's response, spin-polarised): 8.0 min on 16 vCPUs (AMD EPYC).", "Together these used 51 vCPU-hours."]}}